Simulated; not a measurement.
{"formula": "ScMgCu2", "space_group": "Fm-3m", "property": "orbital make-up of the electronic states", "method": {"name": "r²SCAN, with Löwdin's projections of the states", "program": "our DFT code", "known_error": "In our tests on 61 crystals, our DFT code and VASP agreed within 0.05 eV on a centre and 1 point on a share nine times in ten, but another choice of orbitals often changes a share by 10 to 60% of itself, and typically moves a centre by 0.1 eV, or by 0.3 for an early metal's d and 0.7 for a metal's p."}, "notes": ["Our DFT code projects the states on free atoms' orbitals, made orthogonal by Löwdin's method, and our own script averages over energy, so counts and shares are approximate.", "A shell's centre is the mean energy of the middle 80% of its filled states, over all its element's atoms, and its marks are the means around their 10% and 90% points. Its count includes its share of the bonds, so a formally empty shell has one too.", "Energies are from the Fermi level, and states are counted down to −12 eV, or −17 for Sc 3d. A shell may have gaps between its marks, so its centre is a mean and needn't be a level. Weight in a distant band can pull a mark far out, and the centre too.", "Densities of states are of both spins, and are converged to about 5%, except beside narrow peaks and in dips. Those at the Fermi level are averaged over about 0.1 eV, so beside a steep edge they take in its tail.", "The rest of the states lies in shells that aren't named, such as most elements' outer s, or in no orbital, as between the atoms. Most metals' empty p shells aren't projected on, so their neighbours' counts and shares take in part of that weight.", "The d shell of Sc is wide enough to take in part of the neighbours' states, so its weight in the filled states and at the Fermi level can be too high."], "structure": {"cell": {"a": 6.348}, "sites": [["Sc", "4a", 0, 0, 0], ["Mg", "4b", 0.5, 0.5, 0.5], ["Cu", "8c", 0.25, 0.25, 0.25]], "relaxed_in": "r²SCAN", "starting_structure": "a calculated one from the Open Quantum Materials Database"}, "values": {"filled_shells": {"Sc 3d": {"electrons_per_atom": 2.2, "centre_eV": -1.83, "lower_mark_eV": -4.1, "upper_mark_eV": -0.2}, "Cu 3d": {"electrons_per_atom": 9.7, "centre_eV": -3.2, "lower_mark_eV": -3.8, "upper_mark_eV": -2.6}}, "states_at_the_fermi_level_per_eV_per_atom": 0.58, "mean_states_per_eV_per_atom_in_ranges_from_the_fermi_level": {"−1.5 to 0 eV": 0.47, "−0.3 to 0 eV": 0.6, "0 to 0.3 eV": 0.62, "0 to 1.5 eV": 0.43}, "shares_at_the_fermi_level_percent": {"Sc 3d": 52, "Cu 3d": 9, "the rest": 39}, "states_at_the_fermi_level_per_eV_per_atom_of_its_element": {"Sc 3d": 1.2, "Cu 3d": 0.1}}, "ground_state": {"method": "r²SCAN", "program": "our DFT code", "energy_above_hull_meV_per_atom": 10, "magnetic_order": "none"}, "repeats": [{"of": "the analysis of the shells", "report": ["Our own script projected VASP's r²SCAN states of our DFT code's structure on free atoms' orbitals, made orthogonal by Löwdin's method, so counts and shares are approximate.", "Filled states per atom, of the shells that this analysis covers, with their centre, and in brackets their mean energies around the 10% and the 90% mark: Sc 3d, 2.2 electrons at −1.83 eV (−4.15 to −0.18); Cu 3d, 9.8 electrons at −3.22 eV (−3.79 to −2.64).", "Energies are from the Fermi level, and states are counted down to −12 eV, or −17 for Sc 3d. A shell may have gaps between its marks, and a little weight in a distant band can pull either one far out. The d shell of Sc is wide enough to take in part of its neighbours' states, so its count can be too high."]}, {"of": "the analysis of the Fermi level", "report": ["Our own script projected VASP's r²SCAN states of our DFT code's structure on free atoms' orbitals, made orthogonal by Löwdin's method, so counts and shares are approximate.", "States at the Fermi level, per eV and per atom of each element: Sc 3d 1.244 and Cu 3d 0.100. So the states there are 53% Sc 3d, 8% Cu 3d and 39% in other orbitals. The d shell of Sc is wide enough to take in part of its neighbours' states, so its share can be too high.", "All the states, of both spins, per eV and atom: 0.590 at the Fermi level. Below it they average 0.607 over 0.3 eV and 0.470 over 1.5 eV, and above it 0.632 and 0.434.", "Within 1.5 eV of the Fermi level, and averaged over about 0.1 eV, that density is highest (0.68) at −0.35 eV. It is lowest (0.26) at +0.85 eV."]}], "notes_on_the_results": {"notes": ["Within 1.5 eV of the Fermi level the density of states, per eV and atom and averaged over about 0.1 eV, is highest (0.68) at −0.35 eV. Within 1.5 eV of the Fermi level it is lowest (0.26) at +0.85 eV."]}, "run_times": {"this_property": ["Our DFT code, r²SCAN single point with density of states (4 atoms, 10×10×10 k-mesh, 18×18×18 k-mesh for the density of states): 12 s on 4 vCPUs (AMD EPYC)."]}}